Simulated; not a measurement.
{"formula": "Ca6Mg2In", "space_group": "P-3m1", "property": "relaxed structure and formation energy", "method": {"name": "r²SCAN", "program": "dft", "known_error": "On alloys and other crystals with few anions or none in our tests, it missed measured formation enthalpies by 0.05 eV per atom and volumes by 1.5% on average. Its competing phases and elements may have used any of our builds. Put on one zero, their energies agreed within 0.13 meV per atom in nine of ten, but about one magnetic run in fifty ended in another state."}, "notes": ["A learned potential took the relaxation's first steps, and DFT finished it. No distortion of lower symmetry was looked for, except any that an order of spins or orbitals brings, so the crystal may be unstable against one.", "The hull is built from a list of measured and predicted phases of these elements, in the same method. Most of those were relaxed by a learned potential and then loosely by DFT, which in a few left the potential's cell as it was.", "The states at the Fermi level are averaged over about 0.1 eV.", "A label such as Ca1 counts that element's sites, in the structure's order.", "The formation energy is relative to fcc Ca, hcp Mg and tetragonal In.", "Our list of phases has no other structure of this formula, so none was compared."], "values": {"formation_energy_eV_per_atom": -0.144, "energy_above_hull_meV_per_atom": 72, "cohesive_energy_eV_per_atom": 2.18, "band_gap_eV": 0.0, "states_at_fermi_level_per_eV_per_atom": 0.94, "unenhanced_sommerfeld_coefficient_mJ_per_K2_per_mol_of_atoms": 2.23, "density_g_per_cm3": 2.19, "volume_Å3_per_atom": 33.99, "magnetic_order": "none", "dimensions_of_bonding": 3, "is_polar": false, "nearest_neighbours_Å": {"Ca–In": 3.24, "Ca–Mg": 3.37}, "neighbours": {"Ca1": "1 In at 3.24 Å, 3 Mg at 3.37 Å and 6 Ca (3 at 3.65 and 3 at 4.01 Å)", "Ca2": "3 In at 3.44 Å, 4 Mg (1 at 3.52 and 3 at 3.67 Å) and 7 Ca (3 at 3.82, 1 at 3.83 and 3 at 4.01 Å)", "Ca3": "4 Mg (1 at 3.45 and 3 at 3.99 Å) and 7 Ca (3 at 3.52, 3 at 3.65 and 1 at 3.83 Å)", "Mg": "11 Ca at 3.37 to 3.99 Å", "In": "8 Ca (2 at 3.24 and 6 at 3.44 Å) [cube]"}, "lowest_mixture_of_other_formulas": [{"formula": "Ca8In3", "space_group": "P-1", "share_of_atoms": 0.407, "formation_energy_eV_per_atom": -0.423, "structure_is_from": "the Materials Project"}, {"formula": "CaMg2", "space_group": "P6_3/mmc", "share_of_atoms": 0.333, "formation_energy_eV_per_atom": -0.131, "structure_is_from": "the Materials Project"}, {"formula": "Ca", "share_of_atoms": 0.259}], "energy_above_that_mixture_meV_per_atom": 72}, "structure": {"cell": {"a": 5.719, "c": 10.8}, "sites": [["Ca", "2c", 0, 0, 0.3], ["Ca", "2d", "1/3", "2/3", 0.0891], ["Ca", "2d", "1/3", "2/3", 0.4441], ["Mg", "2d", "1/3", "2/3", 0.7632], ["In", "1a", 0, 0, 0]], "relaxed_in": "r²SCAN", "before_relaxation": {"source": "a calculated one from the Alexandria database", "space_group": "P-3m1", "cell": {"a": 5.719, "c": 10.718}, "sites": [["Ca", "2c", 0, 0, 0.3034], ["Ca", "2d", "1/3", "2/3", 0.0917], ["Ca", "2d", "1/3", "2/3", 0.4456], ["Mg", "2d", "1/3", "2/3", 0.7651], ["In", "1a", 0, 0, 0]]}}, "notes_on_the_results": {"notes": ["No moments survive from a start with parallel spins. The first, coarse run had moments, which died in the relaxation."]}, "run_times": {"relaxation_and_ground_state": ["The learned potential PET-MAD, first guess at the structure, which DFT may not use (9 atoms): 14 s on 4 vCPUs (Intel Xeon).", "r²SCAN single point, 4 runs (9 atoms): from 10 s (144 k-points, light settings) to 17 s (375 k-points) on 4 vCPUs (AMD EPYC), summing to 60 s.", "r²SCAN relaxation (9 atoms, 196 k-points, spin-polarised, 4 steps): 20 s on 16 vCPUs (AMD EPYC).", "r²SCAN single point with band energies (9 atoms, 196 k-points, bands at 112 k-points): 10 s on 16 vCPUs (AMD EPYC).", "Together these used 13 vCPU-minutes."]}}